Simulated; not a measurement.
{"what": "The least recoil energy that knocks Cl off a surface, as in sputtering and in the ion step of plasma atomic layer etching", "surface": "Si(100)-(2×1), with one OH and one H on each dimer, and every OH on the same side of the row, then modified (OH replaced by Cl: 1 in the cell, or 0.8 per nm²)", "kick": "It's given to the Cl atom, along the outward normal.", "series": "Other records change the material, its ending, the modifier, its coverage, the kicked atoms or the angle.", "method": "Born–Oppenheimer molecular dynamics in plane-wave PAW DFT, with r²SCAN in VASP, a cutoff of 400 eV and no dipole correction. It has a shifted 2×2 mesh, Gaussian smearing of 0.08 eV, whose free energy it follows, and the PAW files Cl, H, O and Si.", "search": "The kicked atoms are given one common velocity, and the rest start still, at 0 K. Velocity Verlet moves them on VASP's forces, with no thermostat and a time step that keeps each move under about 0.1 Å. As bonds stretch, the electrons are solved again from spin-polarised starts, and a lower state is taken. A trial near the threshold then goes back to about where that state became the lower. The energy that it still gains is added to the outward motion of the kicked atoms and their ligands. A trial ends once the leading atom has turned back, or has come clear, with whatever it carries, by 2.5 Å more than the covalent radii's sum and at least 4 Å, or by 0.8 Å less once it's over the whole slab and pulled by under 0.2 eV/Å. One that does neither in 1.6 ps or 700 steps, or that nears the slab's next image, counts as not leaving. One that is clear counts as leaving if it has energy to spare. That is its kinetic energy along the normal, less the binding that remains and the numerical drift of the total energy, of which a hot molecule, or one with atoms that weren't kicked, is charged only its rise's share. The binding comes from the slab and the fragment calculated apart, each neutral and as it stands. Kicks are tried until one that takes it off and one that doesn't lie within 6%. That assumes that a stronger kick never does less, which can fail where the atom runs into others or can take them with it. Where that seemed likely, a weaker kick was tried too.", "limits": "This is one site and one direction, and counts only the first flight. What leaves is taken to be neutral, and the electrons stay in their lowest state that was found. Their total spin is free to change, which a real flight may be too quick for, and would then cost more. There are no vibrations, which would spread the threshold, and no spin–orbit coupling, which would lower it for a heavy open-shell atom. It isn't the ion energy at which sputtering begins, since an ion passes on only part of its energy, and that has to be turned outwards.", "check_against_measurements": "Three thresholds in r²SCAN were checked against electron-beam damage. A threshold's largest part is the energy to free an atom, which was checked by 24 elements' cohesive energies, without zero-point or spin–orbit terms. In r²SCAN those are a mean of 0.36 eV (6%) off, and the differences between elements 0.51 eV (25%), of which 94% have the right sign. The three thresholds meet the marks that were set beforehand, but those differences miss theirs, of 20%, so a comparison between elemental solids is rough. Its bonds to other elements weren't checked.", "slab": "ClH₂₃O₃Si₅₆, over 118 Å². The slab was cut from the bulk crystal, with 7 atomic layers and an H-capped back. The lowest 2 layers and their H are held. The best arrangements from annealing with the learned potential PET-MAD-S were at most 0.01 eV lower in DFT. The modified layer is the lowest, in r²SCAN+rVV10 in our DFT code, of those that learned potentials proposed after 3,539 trial structures. A plasma leaves a layer that is less ordered, and often thicker. Its lattice is r²SCAN+rVV10's, from our DFT code. Its free atoms were relaxed in r²SCAN in VASP, to a largest force of 0.03 eV/Å.", "threshold_in_r²SCAN": {"eV": 4.81, "between_eV": [4.695, 4.953], "found": "where the spare energy vanishes, by interpolation", "the_Cl_leaves_just_above_it_as": "Cl", "ratio_to_the_frozen_removal_energy": 1.16}, "the_kicked_atoms": {"about": "In r²SCAN, before the kick. Bonds are judged by distance, up to 1.25 times the covalent radii's sum, but none is counted between a compound's cations, and only one for an H on a non-metal. Bader's charges scatter by about 0.1 e between like atoms, and divide a bond between the host's own atoms unreliably.", "kicked_mass_Da": 35.5, "depth_of_the_Cl_under_the_highest_atom_Å": 0.14, "bonds_to_the_rest_Å": {"Cl–Si": [2.09]}, "Bader_charges_e": {"the_kicked_Cl": -0.76, "mean_of_the_atoms_that_hold_it": {"Si": 0.63}}, "the_slab's_gap_on_these_k_points_eV": 1.59}, "frozen_removal_energy": {"about": "The energy to take the kicked atoms far away with every atom frozen, theirs and the slab's, as single points on the r²SCAN structure. The slab and the free atoms are each neutral, and each the lowest that a few starting spins led to. The other methods start from r²SCAN's electronic states, and only rVV10 has long-range dispersion. Nothing relaxes, so it's more than a desorption energy.", "eV": {"r²SCAN": 4.16, "r²SCAN+rVV10": 4.25, "PBEsol": 4.42, "RPBE": 3.93, "HSE06": 4.18}, "the_methods": "agree that it costs energy", "spread_eV": 0.49, "spread_%_of_r²SCAN's": 11.9, "moments_in_r²SCAN_μB": {"free Cl": 1, "the slab that is left": 1.0}}, "trials_in_r²SCAN": [{"kick_eV": 4.695, "outcome": "Cl comes clear, but would fall back", "after_fs": 106, "steps_calculated": 71, "highest_rise_Å": 2.89, "kinetic_energy_along_the_normal_eV": 0.4, "binding_that_remains_eV": 0.51, "spare_eV": -0.15, "gained_by_changes_of_spin_state_eV": 0.01, "drift_of_the_total_energy_%_of_the_kick": 0.7}, {"kick_eV": 4.953, "outcome": "Cl leaves", "after_fs": 96, "steps_calculated": 72, "highest_rise_Å": 2.94, "kinetic_energy_along_the_normal_eV": 0.69, "binding_that_remains_eV": 0.47, "spare_eV": 0.19, "gained_by_changes_of_spin_state_eV": 0.03, "drift_of_the_total_energy_%_of_the_kick": 0.7}, {"kick_eV": 6.121, "outcome": "Cl leaves", "after_fs": 70, "steps_calculated": 47, "highest_rise_Å": 2.94, "kinetic_energy_along_the_normal_eV": 2.01, "binding_that_remains_eV": 0.45, "spare_eV": 1.52, "gained_by_changes_of_spin_state_eV": 0.08, "drift_of_the_total_energy_%_of_the_kick": 0.7}], "the_slowest_flight_that_left": {"about": "In r²SCAN, after the kick of 4.953 eV. The rise, the kinetic energy and the pull are along the normal, for the centre of mass of the kicked atoms with any ligands that hung on them, less any that have broken away. Their moment is that within the PAW spheres, which hold only part of it.", "columns": ["fs", "rise_Å", "kinetic_energy_eV", "the_cell's_potential_energy_eV", "pull_back_eV_per_Å", "moment_μB"], "rows": [[10.3, 0.52, 4.08, 0.84, 2.41, 0.0], [22.3, 1.03, 2.87, 1.94, 2.17, 0.0], [35.8, 1.52, 1.92, 2.82, 1.73, 0.0], [53.8, 2.03, 1.16, 3.6, 1.24, 0.0], [74.8, 2.52, 0.84, 3.88, 0.47, 0.42]], "hardest_pull_eV_per_Å": 2.43, "at_a_rise_of_Å": 0.59, "as_Cl_comes_clear": {"angle_from_the_normal_deg": 15, "kinetic_energy_of_its_sideways_motion_eV": 0.05, "kinetic_energy_of_the_slab_eV": 0.26, "largest_move_of_an_atom_of_the_slab_Å": 0.37}}, "least_energy_of_a_particle_that_could_give_the_kick": {"about": "By the kinematics of one elastic head-on collision, from the r²SCAN threshold. They hold only for one direct hit from behind the atom, as by an electron that has crossed a thin foil, and aren't thresholds for a plasma's ions.", "an_ion_eV": {"He": 13.2, "Ne": 5.2, "Ar": 4.83, "Kr": 5.76, "Xe": 7.18}, "an_electron_keV": 72.5}, "tests_of_the_method": {"The frozen removal energy in r²SCAN on a Γ-centred 3×3 mesh": {"eV": 4.16, "difference_eV": 0.0, "difference_%": 0.0}}, "structure": {"about": "In Å, with atoms counted from 0.", "cell": [[10.872, 0.0, 0.0], [0.0, 10.872, 0.0], [0.0, 0.0, 25.0]], "symbols": ["Si", "Si", "Si", "Si", "Si", "Si", "Si", "Si", "Si", "Si", "Si", "Si", "Si", "Si", "Si", "Si", "H", "H", "H", "H", "H", "H", "H", "H", "H", "H", "H", "H", "H", "H", "H", "H", "Si", "Si", "Si", "Si", "Si", "Si", "Si", "Si", "Si", "Si", "Si", "Si", "Si", "Si", "Si", "Si", "Si", "Si", "Si", "Si", "Si", "Si", "Si", "Si", "Si", "Si", "Si", "Si", "Si", "Si", "Si", "Si", "Si", "Si", "Si", "Si", "Si", "Si", "Si", "Si", "H", "O", "H", "H", "O", "H", "O", "H", "H", "H", "Cl"], "positions": [[5.436, 5.436, 2.928], [8.154, 8.154, 2.928], [5.436, 0.0, 2.928], [8.154, 2.718, 2.928], [0.0, 5.436, 2.928], [2.718, 8.154, 2.928], [0.0, 0.0, 2.928], [2.718, 2.718, 2.928], [9.513, 6.795, 4.287], [1.359, 9.513, 4.287], [9.513, 1.359, 4.287], [1.359, 4.077, 4.287], [4.077, 6.795, 4.287], [6.795, 9.513, 4.287], [4.077, 1.359, 4.287], [6.795, 4.077, 4.287], [4.63, 4.63, 2.006], [6.242, 6.242, 2.006], [7.348, 7.348, 2.006], [8.959, 8.959, 2.006], [4.632, 10.068, 2.0], [6.239, 0.804, 2.0], [7.35, 1.914, 2.0], [8.957, 3.522, 2.0], [0.804, 6.239, 2.0], [10.068, 4.632, 2.0], [3.522, 8.957, 2.0], [1.914, 7.35, 2.0], [0.806, 0.806, 2.006], [10.066, 10.066, 2.006], [1.912, 1.912, 2.006], [3.524, 3.524, 2.006], [8.175, 5.414, 5.641], [0.017, 8.138, 5.644], [8.131, 0.018, 5.645], [10.851, 2.74, 5.641], [1.362, 6.805, 7.074], [4.079, 9.516, 7.084], [1.359, 1.356, 6.916], [4.081, 4.074, 6.91], [0.004, 5.445, 8.46], [2.714, 8.166, 8.485], [0.007, 10.878, 8.25], [2.735, 2.703, 8.223], [4.141, 6.714, 9.714], [6.872, 9.439, 9.743], [4.001, 1.429, 9.738], [6.726, 4.138, 9.714], [3.205, 4.917, 10.929], [5.951, 7.613, 10.916], [2.198, 0.531, 10.961], [4.933, 3.226, 10.934], [13.613, -0.023, 5.641], [5.462, 2.692, 5.64], [13.568, -5.412, 5.641], [16.283, -2.693, 5.642], [6.792, 1.351, 7.082], [9.512, 4.076, 7.076], [6.792, -4.076, 6.916], [9.509, -1.356, 6.935], [5.435, -0.003, 8.495], [8.156, 2.707, 8.474], [5.441, 5.429, 8.232], [8.147, -2.729, 8.247], [9.583, 1.287, 9.741], [12.31, 4.003, 9.675], [9.448, -4.011, 9.726], [12.159, -1.273, 9.746], [8.669, -0.515, 10.961], [11.362, 2.26, 10.94], [7.669, -4.963, 10.951], [10.369, -2.218, 10.951], [10.746, -2.599, 12.341], [2.632, 5.267, 12.454], [3.19, 5.823, 13.015], [8.287, -0.142, 12.351], [10.863, 2.803, 12.436], [11.493, 3.371, 12.901], [8.02, -5.332, 12.526], [8.627, -6.062, 12.699], [2.571, 0.168, 12.358], [5.299, 2.865, 12.335], [5.366, 8.061, 12.873]], "held_atoms": [0, 1, 2, 3, 4, 5, 6, 7, 8, 9, 10, 11, 12, 13, 14, 15, 16, 17, 18, 19, 20, 21, 22, 23, 24, 25, 26, 27, 28, 29, 30, 31], "kicked_atoms": [82], "direction_of_the_kick": [0, 0, 1], "moves_of_over_0.2_Å_by_the_end_of_the_trial_at_4.953_eV": {"Si 44": [0.05, 0.1, 0.24], "Si 45": [-0.08, -0.03, 0.22], "Si 49": [0.04, -0.01, 0.25], "Si 70": [0.02, -0.02, 0.22], "H 74": [-0.03, -0.3, 0.21], "O 78": [0.15, -0.16, 0.13], "H 79": [0.18, -0.15, 0.0], "Cl 82": [0.2, -0.31, 2.94]}}, "run_times": ["r²SCAN relaxation in VASP (83 atoms): 317 s on 32 vCPUs (AMD EPYC).", "single point in VASP (r²SCAN), 7 runs (82 to 83 atoms): 86 to 612 s each on 32 vCPUs (AMD EPYC, Intel Xeon).", "single points of a free atom or molecule in VASP, in several spin states (r²SCAN) (1 atoms): 31 s on 16 vCPUs (AMD EPYC).", "a leg of a r²SCAN trajectory in VASP, 7 runs (83 atoms): 395 to 4,671 s each on 32 vCPUs (AMD EPYC, Intel Xeon).", "single points in VASP (r²SCAN, r²SCAN+rVV10, PBEsol, RPBE), 2 runs (82 to 83 atoms): 190 to 256 s each on 32 vCPUs (AMD EPYC).", "single points of a free atom or molecule in VASP, in several spin states (r²SCAN, r²SCAN+rVV10, PBEsol, RPBE) (1 atoms): 41 s on 16 vCPUs (AMD EPYC).", "r²SCAN single point in VASP, with Bader's charges by critic2 (83 atoms): 106 s on 32 vCPUs (AMD EPYC).", "single points in VASP (r²SCAN, HSE06), 2 runs (82 to 83 atoms): 793 to 1,449 s each on 32 vCPUs (AMD EPYC).", "single points of a free atom or molecule in VASP, in several spin states (r²SCAN, HSE06) (1 atoms): 42 s on 16 vCPUs (Intel Xeon)."]}